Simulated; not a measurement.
{"formula": "Fe7Co", "space_group": "Immm", "property": "Bader charges", "method": {"name": "r²SCAN, with Bader's analysis of the density", "program": "our DFT code", "known_error": "In our tests on over 100 crystals, our DFT code's and VASP's mean charges of an element differed by 0.01 e in the median, and by about 0.3 e at most, in perchlorates, where our DFT code's match a calculation with all the electrons."}, "notes": ["Sites are numbered by element in the order of the structure's list, and are given only where an element's atoms differ by 0.05 e or more.", "A Bader charge is not an oxidation state: in a salt it's usually smaller, and in an alloy it also counts how the atoms share the space.", "Our own script averages the atoms' charges, and gives any maximum of the density on a bond between two like atoms of a non-metal or metalloid to those atoms.", "Electrons between the atoms, as in an electride, count as an atom's unless the density has a maximum there.", "The remaining notes are on the crystal's structure and ground state.", "r²SCAN puts the magnetic metals Cr, Fe and Co too low in energy beside many of their compounds, so one that has been made can seem unstable, most of all where that element is among its competing phases.", "r²SCAN can give a metal moments that are too large, or that the real one lacks, and can choose the wrong order."], "values": {"mean_charges_e": {"Fe": 0.04, "Co": -0.27}, "charges_of_unlike_sites_e": {"Fe1": 0.14, "Fe2": 0.0, "Fe3": -0.01, "Fe4": 0.07}, "mean_basin_volumes_Å3": {"Fe": 11.5, "Co": 12.0}}, "structure": {"cell": {"a": 2.846, "b": 4.043, "c": 16.128}, "sites": [["Fe", "2a", 0, 0, 0], ["Fe", "4i", 0, 0, 0.2501], ["Fe", "4j", 0.5, 0, 0.1258], ["Fe", "4j", 0.5, 0, 0.3768], ["Co", "2c", 0.5, 0.5, 0]], "relaxed_in": "r²SCAN", "starting_structure": "a calculated one from the Alexandria database"}, "ground_state": {"method": "r²SCAN", "program": "our DFT code", "energy_above_hull_meV_per_atom": 3, "magnetic_order": "ferromagnetic"}, "run_times": {"this_property": ["Our DFT code, r²SCAN single point with Bader charges (8 atoms, 960 k-points, spin-polarised): 28 s on 16 vCPUs (AMD EPYC)."]}}